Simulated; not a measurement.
{"formula": "Co5In", "space_group": "Cmmm", "property": "relaxed structure and formation energy", "method": {"name": "r²SCAN", "program": "dft", "known_error": "On magnetic metals in our tests, it missed measured formation enthalpies by 0.08 eV per atom and volumes by 2% on average. Its competing phases and elements may have used any of our builds. Put on one zero, their energies agreed within 0.13 meV per atom in nine of ten, but about one magnetic run in fifty ended in another state."}, "notes": ["A learned potential took the relaxation's first steps, and DFT finished it. No distortion of lower symmetry was looked for, except any that an order of spins or orbitals brings, so the crystal may be unstable against one.", "The hull is built from a list of measured and predicted phases of these elements, in the same method. Most of those were relaxed by a learned potential and then loosely by DFT, which in a few left the potential's cell as it was.", "In our tests the cohesive energies of 22 transition metals missed by 0.4 eV per atom on average, and a compound carries its elements' errors in proportion.", "The states at the Fermi level are averaged over about 0.1 eV.", "A label such as Co1 counts that element's sites, in the structure's order.", "Our list of phases has no other structure of this formula, so none was compared.", "r²SCAN puts the magnetic metals Cr, Fe and Co too low in energy beside many of their compounds, so one that has been made can seem unstable, most of all where that element is among its competing phases. In our tests, the formation energies of CoSb, Co₂P, Zr₂Co, HfCo₂, FeGe, FeSi and Cr₃Si lay about 0.1 to 0.2 eV per atom above measured ones, but those of Pt's alloys with Cr or Fe (CrPt₃, FePt, FePt₃ and Fe₃Pt) lay about as far below.", "r²SCAN can give a metal moments that are too large, or that the real one lacks, and can choose the wrong order."], "caution": "Some of these results are doubtful; see the notes after them.", "values": {"formation_energy_eV_per_atom": 0.135, "energy_above_hull_meV_per_atom": 138, "cohesive_energy_eV_per_atom": 4.2, "band_gap_eV": 0.0, "states_at_fermi_level_per_eV_per_atom": 0.85, "unenhanced_sommerfeld_coefficient_mJ_per_K2_per_mol_of_atoms": 2.01, "density_g_per_cm3": 9.02, "volume_Å3_per_atom": 12.57, "magnetic_order": "ferromagnetic", "kind_of_order_is_decided_in_this_method": true, "net_moment_μB_per_formula_unit": 9.38, "dimensions_of_bonding": 3, "is_polar": false, "nearest_neighbours_Å": {"Co–Co": 2.37, "Co–In": 2.62}, "neighbours": {"Co1": "10 Co (4 at 2.61, 4 at 2.63 and 2 at 2.91 Å) and 4 In at 2.87 Å", "Co2": "11 Co at 2.37 to 2.91 Å and 2 In at 2.63 Å", "Co3": "10 Co at 2.38 to 2.87 Å and 3 In (2 at 2.62 and 1 at 2.94 Å)", "In": "14 Co at 2.62 to 2.94 Å"}, "lowest_mixture_of_other_formulas": [{"formula": "Co", "share_of_atoms": 0.778}, {"formula": "CoIn3", "space_group": "P4_2/mnm", "share_of_atoms": 0.222, "formation_energy_eV_per_atom": -0.011, "structure_is_from": "the Materials Project"}], "energy_above_that_mixture_meV_per_atom": 138}, "structure": {"cell": {"a": 4.058, "b": 9.183, "c": 4.048}, "sites": [["Co", "2a", 0, 0, 0], ["Co", "4i", 0, 0.3172, 0], ["Co", "4j", 0, 0.1799, 0.5], ["In", "2c", 0.5, 0, 0.5]], "relaxed_in": "r²SCAN", "before_relaxation": {"source": "a calculated one from the Alexandria database", "space_group": "Cmmm", "cell": {"a": 3.701, "b": 10.919, "c": 3.683}, "sites": [["Co", "2a", 0, 0, 0], ["Co", "4i", 0, 0.3218, 0], ["Co", "4j", 0, 0.1795, 0.5], ["In", "2c", 0.5, 0, 0.5]]}}, "notes_on_the_results": {"notes": ["The crystal's relaxation moved far from the starting structure.", "The formation energy is relative to ferromagnetic fcc Co (lower in r²SCAN than its usual form) and tetragonal In."]}, "run_times": {"relaxation_and_ground_state": ["The learned potential PET-OMat, first guess at the structure, which DFT may not use (6 atoms): 9 s on 4 vCPUs (Intel Xeon).", "r²SCAN single point, 17 runs (6 atoms): from 10 s (144 k-points, spin-polarised) to 43 s (640 k-points, spin-polarised, light settings) on 4 vCPUs (Intel Xeon), summing to 6.4 min.", "r²SCAN single point, 21 runs (12 atoms, spin-polarised): from 7 s (320 k-points, light settings) to 34 s (378 k-points, light settings) on 16 vCPUs (Intel Xeon), summing to 5.2 min.", "r²SCAN relaxation, 5 runs (spin-polarised): from 10 s (6 atoms, 504 k-points, 4 steps) to 82 s (12 atoms, 288 k-points, 10 steps) on 16 vCPUs (Intel Xeon), summing to 3.1 min.", "r²SCAN single point with band energies (6 atoms, 1,152 k-points, bands at 456 k-points, spin-polarised): 24 s on 16 vCPUs (AMD EPYC).", "Together these used 2.8 vCPU-hours."]}}